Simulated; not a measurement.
{"formula": "Nb4Ru5Al", "space_group": "P4/mmm", "property": "Bader charges", "method": {"name": "r²SCAN, with Bader's analysis of the density", "program": "our DFT code", "known_error": "In our tests on over 100 crystals, our DFT code's and VASP's mean charges of an element differed by 0.01 e in the median, and by about 0.3 e at most, in perchlorates, where our DFT code's match a calculation with all the electrons."}, "notes": ["Sites are numbered by element in the order of the structure's list, and are given only where an element's atoms differ by 0.05 e or more.", "A Bader charge is not an oxidation state: in a salt it's usually smaller, and in an alloy it also counts how the atoms share the space.", "Our own script averages the atoms' charges, and gives any maximum of the density on a bond between two like atoms of a non-metal or metalloid to those atoms.", "Electrons between the atoms, as in an electride, count as an atom's unless the density has a maximum there."], "caution": "The crystal's structure or ground state is in some doubt; see the notes after the results.", "structure": {"cell": {"a": 3.083, "c": 16.118}, "sites": [["Nb", "2g", 0, 0, 0.1042], ["Nb", "2g", 0, 0, 0.3103], ["Ru", "1c", 0.5, 0.5, 0], ["Ru", "2h", 0.5, 0.5, 0.2121], ["Ru", "2h", 0.5, 0.5, 0.407], ["Al", "1b", 0, 0, 0.5]], "relaxed_in": "r²SCAN", "starting_structure": "a calculated one from the Alexandria database"}, "values": {"mean_charges_e": {"Nb": 1.18, "Ru": -1.31, "Al": 1.87}, "charges_of_unlike_sites_e": {"Nb1": 1.11, "Nb2": 1.24, "Ru1": -1.12, "Ru2": -1.14, "Ru3": -1.58}, "mean_basin_volumes_Å3": {"Nb": 13.1, "Ru": 19.0, "Al": 6.0}}, "ground_state": {"method": "r²SCAN", "program": "our DFT code", "energy_above_hull_meV_per_atom": 90, "magnetic_order": "ferromagnetic", "kind_of_order_is_decided_in_this_method": false}, "notes_on_the_results": {"notes": ["The remaining notes are on the crystal's structure and ground state.", "The magnetic order is undecided, since the lowest states are too close to rank with confidence. DFT often gives a metal weak moments that the real one lacks, so this one's may not be real.", "The ground state leaves out spin–orbit coupling, which is strong on Ru, and can change or remove the moments, and with them the order and any gap."]}, "run_times": {"this_property": ["Our DFT code, r²SCAN single point with Bader charges (10 atoms, 576 k-points, spin-polarised): 90 s on 4 vCPUs (AMD EPYC)."]}}